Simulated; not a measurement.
{"formula": "Y3IrI3", "space_group": "P2_1/m", "property": "band gap", "method": {"name": "HSE06, without phonons or spin–orbit coupling, but for the values that name the coupling", "program": "dft", "known_error": "In our tests HSE06 closed several narrow gaps, of up to 0.3 eV, and an optical one of 0.75 eV. A zero can also be false where the real crystal has a lower symmetry."}, "notes": ["The calculation keeps the crystal's symmetry, so it could miss a gap that needs orbitals or charges to order, or atoms to pair."], "structure": {"cell": {"a": 8.707, "b": 4.235, "c": 12.113, "beta": 94.55}, "sites": [["Y", "2e", 0.1012, 0.25, 0.3213], ["Y", "2e", 0.1414, 0.25, 0.87], ["Y", "2e", 0.7434, 0.25, 0.8972], ["Ir", "2e", 0.0516, 0.25, 0.0948], ["I", "2e", 0.1464, 0.25, 0.6056], ["I", "2e", 0.5711, 0.25, 0.1358], ["I", "2e", 0.64, 0.25, 0.6315]], "relaxed_in": "r²SCAN+rVV10", "starting_structure": "a calculated one from the Materials Project"}, "values": {"band_gap_eV": 0.0, "band_gap_with_spin_orbit_eV": 0.0}, "ground_state": {"method": "r²SCAN+rVV10", "program": "dft", "energy_above_hull_meV_per_atom": 0, "band_gap_eV": 0.0, "band_gap_with_spin_orbit_eV": 0.0, "magnetic_order": "none"}, "notes_on_the_results": {"notes": ["When HSE06 is made self-consistent with spin–orbit coupling, there is still no gap.", "The remaining notes are on the crystal's structure and ground state.", "An estimate puts this formula's other structure higher. It rests on a stored DFT result in the DFT code's r²SCAN, shifted by a fit to the scale of the DFT code's r²SCAN+rVV10. Only the shift depends on a structure that a learned potential relaxed."]}, "run_times": {"this_property": ["HSE06 single point with band energies (14 atoms, 36 k-points, bands at 14 k-points): 95 min on 32 vCPUs (AMD EPYC).", "HSE06 single point (14 atoms, 36 k-points): 12 min on 32 vCPUs (AMD EPYC).", "r²SCAN+SOC single point with band energies (14 atoms, 60 k-points, with a search for the band edges over many further k-points): 73 s on 16 vCPUs (AMD EPYC).", "HSE06+SOC single point with band energies (14 atoms, 36 k-points, bands at 1 k-point): 6.9 h on 16 vCPUs (AMD EPYC).", "r²SCAN single point (14 atoms, 24 k-points): 16 s on 4 vCPUs (AMD EPYC).", "r²SCAN single point (14 atoms, 192 k-points): 24 s on 16 vCPUs (AMD EPYC).", "r²SCAN single point with band energies (14 atoms, 120 k-points, bands at 167 k-points): 26 s on 16 vCPUs (AMD EPYC).", "Together these used 168 vCPU-hours."]}}